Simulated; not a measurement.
{"formula": "GeTaSe4", "space_group": "C2/m", "property": "Bader charges", "method": {"name": "r²SCAN+rVV10, with Bader's analysis of the density", "program": "our DFT code", "known_error": "In our tests on over 100 crystals, our DFT code's and VASP's mean charges of an element differed by 0.01 e in the median, and by about 0.3 e at most, in perchlorates, where our DFT code's match a calculation with all the electrons."}, "notes": ["Sites are numbered by element in the order of the structure's list, and are given only where an element's atoms differ by 0.05 e or more.", "A Bader charge is not an oxidation state: in a salt it's usually smaller, and in an alloy it also counts how the atoms share the space.", "Our own script averages the atoms' charges, and gives any maximum of the density on a bond between two like atoms of a non-metal or metalloid to those atoms.", "Electrons between the atoms, as in an electride, count as an atom's unless the density has a maximum there.", "The values leave out spin–orbit coupling."], "values": {"mean_charges_e": {"Ge": 0.91, "Ta": 1.89, "Se": -0.7}, "charges_of_unlike_sites_e": {"Se1": -0.77, "Se2": -0.64}, "mean_basin_volumes_Å3": {"Ge": 14.1, "Ta": 13.3, "Se": 28.2}}, "structure": {"cell": {"a": 13.704, "b": 3.56, "c": 6.54, "beta": 118.34}, "sites": [["Ge", "2a", 0, 0, 0], ["Ta", "2d", 0, 0.5, 0.5], ["Se", "4i", 0.1259, 0, 0.4585], ["Se", "4i", 0.3767, 0, 0.0558]], "relaxed_in": "r²SCAN+rVV10", "starting_structure": "a calculated one from the Alexandria database"}, "ground_state": {"method": "r²SCAN+rVV10", "program": "our DFT code", "energy_above_hull_meV_per_atom": 58, "magnetic_order": "none"}, "run_times": {"this_property": ["Our DFT code, r²SCAN+rVV10 single point with Bader charges (6 atoms, 648 k-points): 16 s on 16 vCPUs (Intel Xeon)."]}}